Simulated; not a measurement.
{"formula": "ScRh3Si7", "space_group": "R-3c", "property": "dilute substitutional solute", "of": {"solute": "As"}, "method": {"name": "r²SCAN supercell, relaxed in a fixed cell and corrected for its strain", "program": "dft", "known_error": "In pure non-magnetic metals, plain r²SCAN missed 22 measured heats of solution by 0.13 eV on average and up to 0.5, 32 changes of volume by 0.6 Å³ and up to 3.8, with transition metals' the worst, and 18 bindings with a vacancy by 0.07 eV and up to 0.2, and all three heats at saturation were 0.3 to 0.7 eV too high; no compound was checked."}, "notes": ["One atom of As took the place of one of Si or Sc or Rh in a supercell of 88 atoms that repeats every 10.9 Å, and the atoms were relaxed in the fixed cell. Each of four unlike sites was calculated.", "An element's sites are numbered in the order in which the structure lists them."], "values": {"replaces": "Si", "site": ["Si", "36f", 0.0115, 0.2016, 0.1366], "heat_of_solution_from_its_element_eV": 1.11, "chemical_potential_of_the_replaced_atom_for_that_heat_from_its_element_eV": 0.0, "heat_of_solution_at_saturation_eV": 2.22, "change_of_volume_Å3_per_solute_atom": 3.4}, "structure": {"cell": {"a": 7.528, "c": 19.627}, "sites": [["Sc", "6b", 0, 0, 0], ["Rh", "18e", 0.3227, 0, 0.25], ["Si", "6a", 0, 0, 0.25], ["Si", "36f", 0.0115, 0.2016, 0.1366]], "relaxed_in": "r²SCAN", "starting_structure": "a measured one from the Crystallography Open Database"}, "ground_state": {"method": "r²SCAN", "program": "dft", "energy_above_hull_meV_per_atom": 2, "magnetic_order": "none"}, "notes_on_the_results": {"notes": ["Its heat of solution on Si2 is 1.11 eV, counted from black As (space group Cmce, not its usual form). That is for the growth of the host that favours the solute most, with a chemical potential, counted from the element at 0 K, of 0.00 eV for Si, in equilibrium with elemental Si. The heat would be 1.23 eV on Si1, 1.88 eV on Sc and 3.72 eV on Rh, in the growth that favours each. At saturation the heat on Si2 is 2.22 eV, with chemical potentials, counted from the elements at 0 K, of −1.11 eV for As and 0.00 eV for Si, in equilibrium with elemental Si, solid Rh₃Si₄ from the Materials Project, solid ScRhSi₂ from the Materials Project and solid ScAs from the Materials Project. The higher the heat at saturation, the less dissolves.", "With the As on Si2, relaxing moves the nearest atoms: 3 Rh by 0.04 Å outwards on average; 5 Si by 0.06 Å outwards on average. The As ends 0.04 Å off the site, and as nearest neighbours has 3 Rh at 2.45 to 2.52 Å and 5 Si at 2.60 to 2.81 Å. By the cell's stress and the host's bulk modulus, each atom of As would swell the crystal by 3.4 Å³, or 23% of a mean atom's volume. This state has no moments, and no run started with one on the solute.", "On Si1 the As would change the volume by +3.0 Å³, and has 3 Rh at 2.46 Å and 6 Si at 2.73 Å. On Sc it would change the volume by +3.8 Å³, ends 0.68 Å off the site, and has 3 Rh at 2.57 to 2.68 Å and 3 Si at 2.65 to 2.86 Å. On Rh it would change the volume by +10.9 Å³, ends 0.52 Å off the site, and has 5 Si at 2.35 to 2.69 Å.", "No site between the atoms was calculated. Each cell was relaxed again after the As had been pushed 0.3 Å off its place, so that no symmetry could hold it. That lowered the cell's energy by 0.30 eV for the lone As on Sc and 0.13 eV for the lone As on Rh, and the results above are for those forms. A lower form may still have been missed. Zero-point motion and the entropy of vibrations are left out."]}, "run_times": {"this_property": ["Choice of a supercell: 2 s on 16 vCPUs (AMD EPYC).", "r²SCAN single point, 15 runs: from 11 s (22 atoms, 448 k-points) to 14 min (88 atoms, 112 k-points) on 16 vCPUs, summing to 40 min.", "r²SCAN relaxation in a fixed cell, 14 runs (88 atoms, 3×3×3 k-mesh): from 31 s (5 steps) to 4.4 min (11 steps) on 16 vCPUs (AMD EPYC), summing to 25 min.", "Together these used 18 vCPU-hours.", "Its runs, timed or not, include those on the perfect crystal, but not any shared ones behind its elements' energies and its competing phases."]}}